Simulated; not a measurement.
{"series": "Bi on Pb's site in different crystals", "what_changes": "the host, in order of its band gap", "about": "These values are gathered from the members' own records, and the series may have further members that aren't given here. A pair of members is compared in the methods that have both. The methods disagree on it if two put it in opposite orders, each by more than any stated margin, and it's otherwise too close to tell if one is within that margin. Signs are counted likewise. A percentage is null where the mean size is within the margin. Agreement between methods doesn't show that they're right.", "quantities": [{"quantity": "the donor level, at which it stops being positive, in eV below the conduction-band bottom", "methods_and_checks": ["Each member is one guest atom in a supercell at one k-point, corrected for the cell's size, and usually by a larger cell in r²SCAN, which in narrow gaps has four. With VASP its structures were searched for in PBEsol and relaxed in r²SCAN, with rVV10 where that is named. The hybrids HSE06 and DD-RSH-CAM, in our DFT code, start mainly from those and from each other's, and r²SCAN's levels are set against HSE06's band edges, so the three aren't independent. Spin–orbit coupling is left out. Where an element has several sites, members may be on different ones. A value that isn't settled is left out, and the members' own records have further doubts. On 104 measured levels r²SCAN was 14% of the gap off on average, which passed our mark. It missed on 3d metals on a site and in Ge. On 105 measured levels HSE06 was 13% of the gap off on average, which passed our mark. It missed on 3d metals on a site, on interstitials and in Ge. On 98 measured levels DD-RSH-CAM was 16% of the gap off on average, which passed our mark. It missed on 3d metals on a site, on interstitials, in Ge, on single acceptors, on interstitial hydrogen and on 3d metals. The tests of the method as it's run here weren't blind: the calculation, and our rules for which values count, were refined after results on those cases had been seen, though nothing was fitted to them. In earlier blind tests against measurement, all three passed our mark on hydrogen and missed it on single donors, and r²SCAN passed it on 3d metals and missed it on single acceptors. A level in the gap is never negative, so the tally of signs says nothing here."], "members": [{"member": "PbSe (Fm-3m)", "note": "A hydrogen-like model gives it in each method.", "r²SCAN+rVV10": 0.0, "HSE06": 0.0, "DD-RSH-CAM": 0.0}, {"member": "PbS (Fm-3m)", "note": "A hydrogen-like model gives it in each method.", "r²SCAN+rVV10": 0.0, "HSE06": 0.0, "DD-RSH-CAM": 0.0}, {"member": "PbTiO3 (P4mm)", "note": "It rests on a trapped carrier's orbital in r²SCAN.", "r²SCAN": 0.1, "HSE06": 0.35, "DD-RSH-CAM": 1.02}, {"member": "Pb2ZrTiO6 (R3m)", "note": "It rests on a trapped carrier's orbital in r²SCAN. It isn't settled in HSE06 and DD-RSH-CAM.", "r²SCAN": 0.57}], "agreement": {"margin": 0.05, "all methods": {"on_each_member's_sign": {"agree": 1, "disagree": 0, "too_close_to_tell": 2}, "on_each_pair's_order": {"agree": 2, "disagree": 0, "too_close_to_tell": 1}}, "DD-RSH-CAM against HSE06": {"on_each_member's_sign": {"agree": 1, "disagree": 0, "too_close_to_tell": 2}, "on_each_pair's_order": {"agree": 2, "disagree": 0, "too_close_to_tell": 1}, "mean_difference": 0.223, "mean_absolute_difference_as_percent_of_the_mean_size": 191.4, "mean_absolute_difference_in_changes_between_members_as_percent_of_their_mean_size": 191.4}, "r²SCAN+rVV10 against HSE06": {"on_each_member's_sign": {"agree": 0, "disagree": 0, "too_close_to_tell": 2}, "on_each_pair's_order": {"agree": 0, "disagree": 0, "too_close_to_tell": 1}, "mean_difference": 0.0, "mean_absolute_difference_as_percent_of_the_mean_size": null, "mean_absolute_difference_in_changes_between_members_as_percent_of_their_mean_size": null}}}, {"quantity": "formation energy from the elements at 0 K, with the Fermi level in mid-gap, in eV", "methods_and_checks": ["The guest comes from its element at 0 K, and any atom that it replaces returns to its own, so no compound limits their chemical potentials. The Fermi level is in the middle of HSE06's gap, and each method has its own lowest charge there. The elements have r²SCAN's structures and magnetic orders in each method, but for weak moments and moves worth under 0.05 eV, and any change that r²SCAN found in a larger supercell is added in each. Unless it's noted otherwise, the r²SCAN and rev-vdW-DF2 values are VASP's, shifted by our DFT code's difference from it on single points in r²SCAN. The HSE06 value comes from the same code and supercells as its levels, with no dispersion forces. The rev-vdW-DF2 value comes from single points in VASP on r²SCAN's structures and spins, at each charge within 0.5 eV of the lowest in r²SCAN. HSE06's and rev-vdW-DF2's formation energies haven't been checked against measurements."], "members": [{"member": "PbSe (Fm-3m)", "r²SCAN+rVV10": 0.59, "HSE06": 0.55, "rev-vdW-DF2": 0.44}, {"member": "PbS (Fm-3m)", "r²SCAN+rVV10": 0.6, "HSE06": 0.56, "rev-vdW-DF2": 0.49}, {"member": "PbTiO3 (P4mm)", "r²SCAN": 0.25, "HSE06": 0.09, "rev-vdW-DF2": 0.19}, {"member": "Pb2ZrTiO6 (R3m)", "r²SCAN": 0.39, "HSE06": 0.26, "rev-vdW-DF2": 0.36}, {"member": "PbZrO3 (Pbam)", "note": "The host is probably unstable at 0 K.", "r²SCAN": 0.35, "HSE06": 0.28, "rev-vdW-DF2": 0.31}], "agreement": {"margin": 0.1, "all methods": {"on_each_member's_sign": {"agree": 4, "disagree": 0, "too_close_to_tell": 1}, "on_each_pair's_order": {"agree": 6, "disagree": 0, "too_close_to_tell": 4}}, "rev-vdW-DF2 against HSE06": {"on_each_member's_sign": {"agree": 4, "disagree": 0, "too_close_to_tell": 1}, "on_each_pair's_order": {"agree": 7, "disagree": 0, "too_close_to_tell": 3}, "mean_difference": 0.01, "mean_absolute_difference_as_percent_of_the_mean_size": 23.6, "mean_absolute_difference_in_changes_between_members_as_percent_of_their_mean_size": 48.0}, "r²SCAN against HSE06": {"on_each_member's_sign": {"agree": 2, "disagree": 0, "too_close_to_tell": 1}, "on_each_pair's_order": {"agree": 1, "disagree": 0, "too_close_to_tell": 2}, "mean_difference": 0.12, "mean_absolute_difference_as_percent_of_the_mean_size": 57.1, "mean_absolute_difference_in_changes_between_members_as_percent_of_their_mean_size": 47.4}, "r²SCAN+rVV10 against HSE06": {"on_each_member's_sign": {"agree": 2, "disagree": 0}, "on_each_pair's_order": {"agree": 0, "disagree": 0, "too_close_to_tell": 1}, "mean_difference": 0.04, "mean_absolute_difference_as_percent_of_the_mean_size": 7.2, "mean_absolute_difference_in_changes_between_members_as_percent_of_their_mean_size": null}}}]}